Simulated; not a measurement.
{"formula": "AuGe2S2", "space_group": "C2/m", "property": "Seebeck coefficient against doping and temperature", "of": {"carriers": "holes"}, "method": {"name": "Boltzmann equation at a constant relaxation time, on HSE06's bands with spin–orbit coupling, as our own script fitted them to its levels and r²SCAN's", "program": "The DFT code and BoltzTraP2 26.3.1", "known_error": "In our tests on five undoped semimetals at 300 K, it had the wrong sign in two, and missed the measured coefficients by 8 to 79 μV/K, while it gave another, Fe₂VAl, a false gap of about 1 eV. In later tests with the DFT code on ScAs and WSi₂, whose bands overlap by over 1 eV, it had the right signs, and missed their small coefficients by up to 7 μV/K. Our only test on a doped crystal whose bands overlap by over 0.1 eV in r²SCAN was Cu₃SbSe₄, which is really a semiconductor, and there it missed measured coefficients by up to 370 μV/K. Our checks add no k-points between the lines that a note describes, so a value can occasionally be off by several times what they show, above all where many bands cross near an edge, as in a supercell."}, "notes": ["Each mass is that of one parabolic band with as many holes and the same conductivity or Seebeck coefficient. Those are of the holes alone, and count the undoped crystal's own among them.", "While one sign of carrier conducts, the coefficient depends on how the relaxation time changes with energy, and not on its length. The second set of values has scattering in proportion to the density of states, which in doped crystals missed measurements by more, nearly always falling short, and sometimes had the wrong sign. Among undoped semimetals it had the measured sign in CoSi, NbP, NbAs, TaAs and ScAs, but on r²SCAN's bands not in Fe₂VAl.", "Doping only moves the Fermi level in the static crystal's bands, which is crude at 10²¹ per cm³. Phonon drag and polarons are left out, and whether the crystal can be so doped or so heated isn't calculated."], "caution": "Some of these results are doubtful; see the notes after them.", "values": {"net_doping_per_cm3": [1e+18, 1e+19, 1e+20, 1e+21], "seebeck_coefficient_microvolt_per_K": {"300 K": [15, 15, 15, 10], "600 K": [22, 22, 22, 17], "900 K": [23, 23, 23, 19]}, "seebeck_coefficient_with_scattering_by_density_of_states_microvolt_per_K": {"300 K": [-18, -18, -14, 14], "600 K": [-47, -47, -42, 0], "900 K": [-57, -57, -55, -23]}, "seebeck_coefficient_by_axis_microvolt_per_K": {"best conducting": {"300 K": [15, 15, 15, 12], "600 K": [21, 21, 22, 19], "900 K": [23, 23, 23, 21]}, "second": {"300 K": [13, 13, 12, 5], "600 K": [21, 21, 20, 10], "900 K": [21, 21, 21, 12]}, "third": {"300 K": [33, 33, 31, 13], "600 K": [58, 58, 54, 28], "900 K": [65, 65, 63, 41]}}, "conductivity_over_relaxation_time_1e18_per_ohm_m_s": {"300 K": [130, 130, 130, 140], "600 K": [120, 120, 130, 140], "900 K": [120, 120, 120, 140]}, "conductivity_over_relaxation_time_by_axis_1e18_per_ohm_m_s": {"best conducting": {"300 K": [260, 260, 260, 300], "600 K": [260, 260, 260, 290], "900 K": [260, 260, 260, 290]}, "second": {"300 K": [110, 110, 110, 120], "600 K": [110, 110, 110, 120], "900 K": [100, 100, 100, 110]}, "third": {"300 K": [11, 11, 12, 14], "600 K": [10, 10, 11, 13], "900 K": [9.6, 9.7, 10, 13]}}, "undoped_seebeck_coefficient_microvolt_per_K": {"300 K": 15, "600 K": 22, "900 K": 23}, "undoped_seebeck_coefficient_with_scattering_by_density_of_states_microvolt_per_K": {"300 K": -18, "600 K": -47, "900 K": -57}, "undoped_seebeck_coefficient_by_axis_microvolt_per_K": {"best conducting": {"300 K": 15, "600 K": 21, "900 K": 23}, "second": {"300 K": 13, "600 K": 21, "900 K": 21}, "third": {"300 K": 33, "600 K": 58, "900 K": 65}}, "undoped_conductivity_over_relaxation_time_1e18_per_ohm_m_s": {"300 K": 130, "600 K": 120, "900 K": 120}, "undoped_conductivity_over_relaxation_time_by_axis_1e18_per_ohm_m_s": {"best conducting": {"300 K": 260, "600 K": 260, "900 K": 260}, "second": {"300 K": 110, "600 K": 110, "900 K": 100}, "third": {"300 K": 11, "600 K": 10, "900 K": 9.6}}, "undoped_carriers_of_each_sign_per_cm3": {"300 K": 1.1e+21, "600 K": 1.1e+21, "900 K": 1.1e+21}, "fermi_level_below_the_valence_band_top_eV": {"300 K": [0.23, 0.23, 0.23, 0.3], "600 K": [0.22, 0.22, 0.22, 0.3], "900 K": [0.2, 0.2, 0.21, 0.3]}, "conductivity_mass_in_electron_masses": {"300 K": [0.59, 0.59, 0.6, 0.72], "600 K": [0.64, 0.64, 0.65, 0.76], "900 K": [0.7, 0.71, 0.71, 0.81]}, "seebeck_mass_in_electron_masses": {"300 K": [1.7, 1.7, 1.7, 1.4], "600 K": [1.6, 1.6, 1.6, 1.3], "900 K": [1.4, 1.4, 1.4, 1.2]}, "highest_power_factor_over_relaxation_time_1e10_W_per_m_K2_s": {"300 K": null, "600 K": null, "900 K": 6.8}, "doping_at_that_power_factor_per_cm3": {"300 K": null, "600 K": null, "900 K": 2e+20}, "seebeck_coefficient_at_that_power_factor_microvolt_per_K": {"300 K": null, "600 K": null, "900 K": 23}, "overlap_of_these_bands_eV": 1.16}, "structure": {"cell": {"a": 21.173, "b": 3.397, "c": 5.98, "beta": 102.07}, "sites": [["Au", "4i", 0.2251, 0, 0.3044], ["Ge", "4i", 0.1172, 0, 0.4096], ["Ge", "4i", 0.3133, 0, 0.0701], ["S", "4i", 0.1097, 0, 0.7981], ["S", "4i", 0.4491, 0, 0.7237]], "relaxed_in": "r²SCAN+rVV10", "starting_structure": "a calculated one from the Alexandria database"}, "ground_state": {"method": "r²SCAN+rVV10", "program": "dft", "energy_above_hull_meV_per_atom": 54, "magnetic_order": "none"}, "notes_on_the_results": {"notes": ["The bands are r²SCAN's, corrected by a fit to HSE06's own levels at 51 k-points. Near the edges the fit misses a point that is left out of it by about 8 meV, on average.", "The bands have an overlap of 1.16 eV. A narrow gap or an overlap can change much with the method, and these results with it. HSE06 was made self-consistent on a thin k-mesh, which can widen a narrow gap by about 0.05 eV.", "Within 0.3 eV of their top, the valence bands have maxima at a point near k = (0.77, 0.12, 0.02) (2 valleys), at a point near k = (0.01, 0.23, −0.5) (2 valleys, 0.06 eV lower) and at the zone-boundary point k = (0.5, 0.5, 0) (one valley, 0.12 eV lower). Here k is in the reciprocal axes of the conventional cell. Valleys with a barrier of under 15 meV between them count as one. Where two bands cross, the interpolation can make the crossing look like a valley.", "The sums count the calculated bands' states within 1.2 eV of the band edges, with BoltzTraP2's limit on the Fermi function's argument (fd._FD_XMAX) set to 60. For the second set, our script finds the mean squared velocity at each energy in bins of 0.005 meV, on up to eight randomly shifted k-meshes.", "BoltzTraP2 interpolated the bands from 2,323 k-points that symmetry leaves distinct, and misses further points in and around the overlap by about 2 meV. The crystal's lattice planes lie up to 10.4 Å apart, so each k-point near a band edge was put on a line of 16 across the zone, at right angles to those planes. As a check, the sums were repeated with lines of half as many, and with a Fourier series that is smoother from one line to the next, and on a coarser mesh of the interpolated bands, each time with other random shifts. That changes the given tables of Seebeck coefficients and conductivities by 2% or less, with a coefficient's size taken as at least 86 μV/K and at most 500. Any that it changes by over 5%, or doesn't give, is null, as is an axis's coefficient wherever its conductivity is. So is any mass or power factor that rests on one, or itself changes by over 10%, or whose best doping isn't settled.", "If the real crystal has a gap, even HSE06 may leave it too narrow or closed, since the structure was relaxed without one, which can move the bonds that set it.", "The undoped crystal's own electrons and holes change the coefficient by 10 μV/K or more up to 10²¹ per cm³ at 300 K, up to 10²¹ at 600 K and up to 10²¹ at 900 K, and the second set's often at heavier doping and lower temperature too. Those values hang on the overlap, and on giving electrons and holes the same relaxation time.", "The undoped values hang on the overlap, and the coefficient above all on the assumption that electrons and holes have the same relaxation time. At 300, 600 and 900 K the two sets disagree even in its sign, so the bands alone don't settle it.", "The values without an axis are for grains of all orientations side by side. In so low a symmetry the axes are the conductivity's principal ones, which are found anew at each doping and temperature. It can conduct under 5% as well along the third as it does at best, so the coefficient there is of little use, and a few carriers of the other sign can set it.", "The highest power factor is sought among the dopings of 10¹⁷ to 10²¹ per cm³ that give the coefficient the carriers' own sign, and leave the Fermi level within 0.5 eV of the overlap. At 900 K its coefficient is under 100 μV/K in size, so the carriers' own conduction of heat would leave a poor thermoelectric."]}, "run_times": {"this_property": ["r²SCAN single point (10 atoms, 48 k-points): 8 s on 4 vCPUs (AMD EPYC).", "r²SCAN single point (10 atoms, 480 k-points): 14 s on 16 vCPUs (AMD EPYC).", "r²SCAN single point with band energies (10 atoms, 225 k-points, bands at 314 k-points): 19 s on 16 vCPUs (AMD EPYC).", "r²SCAN+SOC single point with band energies, 12 runs (10 atoms, 288 k-points): from 17 s (bands at 64 k-points) to 92 s (bands at 99 k-points) on 16 vCPUs, summing to 9.5 min.", "Gaussian-process model of a hybrid's correction to the bands, 4 runs: 1 to 2 s each on 4 vCPUs (AMD EPYC), summing to 5 s.", "HSE06+SOC single point with band energies, 3 runs (10 atoms, 25 k-points, light settings): from 74 s (bands at 18 k-points) to 91 s (bands at 12 k-points) on 16 vCPUs (Intel Xeon), summing to 4.0 min.", "r²SCAN+SOC single point with band energies, 13 runs (10 atoms, 288 k-points): from 44 s (bands at 126 k-points) to 2.4 min (bands at 125 k-points) on 16 vCPUs (Intel Xeon), summing to 21 min.", "BoltzTraP2, band interpolation and Boltzmann transport, 2 runs (10 atoms, 8 bands, 2,323 irreducible k-points): 2.1 min each on 16 vCPUs.", "BoltzTraP2, band interpolation and Boltzmann transport, 2 runs (10 atoms, 8 bands): 73 s (1,234 irreducible k-points) and 96 s (2,323 irreducible k-points) on 4 vCPUs (AMD EPYC).", "BoltzTraP2, band interpolation and search for valleys (10 atoms, 8 bands, 701 irreducible k-points): 25 s on 4 vCPUs (AMD EPYC).", "Together these used 11 vCPU-hours."]}}